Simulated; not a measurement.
{"formula": "AgAsSe2", "space_group": "P3m1", "property": "spin–orbit splittings at the band edges", "method": {"name": "r²SCAN with spin–orbit coupling", "program": "dft", "known_error": "In our tests on 11 semiconductors with no atom heavier than tellurium, r²SCAN's split-off energies were typically 5% under the measured ones (in Carrier and Wei, arXiv:cond-mat/0403409), while its gaps are usually too narrow, and its spin splittings have had only one test against measurement (Sakano et al., arXiv:1205.3005)."}, "notes": ["The bands, and so the gap, were made self-consistent with spin–orbit coupling, with no atom moved.", "The remaining notes are on the crystal's structure and ground state.", "r²SCAN+rVV10 puts Cu's and Ag's filled d levels too high, so such a compound's gap is typically 0.6 to 1.1 eV too narrow, and can close."], "caution": "The crystal's structure or ground state is in some doubt; see the notes after the results.", "structure": {"cell": {"a": 4.473, "c": 6.129}, "sites": [["Ag", "1a", 0, 0, 0], ["As", "1b", "1/3", "2/3", 0.4946], ["Se", "1a", 0, 0, 0.5717], ["Se", "1b", "1/3", "2/3", 0.1124]], "relaxed_in": "r²SCAN+rVV10", "starting_structure": "a calculated one from the Alexandria database"}, "values": {"r²SCAN_gap_without_the_coupling_eV": 0.44, "r²SCAN_gap_with_the_coupling_eV": 0.23, "valence_top_at": "H", "conduction_bottom_at": "H", "valence_spin_splitting_meV": 210, "conduction_spin_splitting_meV": 200}, "measured": ["Measured on AgAsSe2 (rocksalt (B1), Fm-3m): band gap 0.9 eV."], "ground_state": {"method": "r²SCAN+rVV10", "program": "dft", "energy_above_hull_meV_per_atom": 120, "magnetic_order": "none"}, "notes_on_the_results": {"notes": ["Without the coupling, neither edge is a threefold level that lies clear of the other bands, so no split-off energy is given.", "Spins at the valence edge: the band's two branches lie 207 meV apart, with their spins along [0 0 1]. The edge is a valley away from the k-points at which time reversal makes them meet, so it has no linear coefficient.", "Spins at the conduction edge: the band's two branches lie 196 meV apart, with their spins along [0 0 1]. The edge is a valley away from the k-points at which time reversal makes them meet, so it has no linear coefficient.", "The remaining notes are on the crystal's structure and ground state.", "The crystal lies 120 meV per atom above another structure of this formula, one built by analogy with a form of AgAsS₂, in space group R-3.", "Another structure of this formula, a measured one (COD 1509200) in space group R-3m, lies 77 meV per atom below the crystal."]}, "run_times": {"this_property": ["r²SCAN single point, 2 runs (4 atoms): 6 s (100 k-points) and 14 s (450 k-points) on 4 vCPUs (Intel Xeon).", "r²SCAN single point with band energies, 2 runs (4 atoms, 240 k-points): 9 s (bands at 3 k-points) and 22 s (bands at 132 k-points) on 4 vCPUs (Intel Xeon).", "r²SCAN+SOC single point with band energies (4 atoms, 144 k-points, with a search for the band edges over many further k-points): 20 s on 16 vCPUs (Intel Xeon).", "Together these used 8.7 vCPU-minutes."]}}